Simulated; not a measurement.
{"formula": "PbSe", "space_group": "Fm-3m", "property": "a calculation that gave no result", "of": "the volume at which its energy is least, and the bulk modulus", "method": {"name": "AFQMC on the volume, starting from the crystal as relaxed in r²SCAN+rVV10", "program": "Our DFT code; VASP 6.6.1", "in_general": "Auxiliary-field quantum Monte Carlo (AFQMC), without a constraint, in a supercell of up to 168 electrons, carried to the infinite crystal by Hartree–Fock and the random-phase approximation (RPA). It takes three volumes, without vibrations. For twelve simple crystals its volumes lay 0.9% above the measurements in Goldzak et al. (2022) on average, and r²SCAN's 1.2%. Its bulk moduli missed by 2% (at most 8%), and r²SCAN's by 3%. Our DFT code does the random walk, with harder atomic datasets than a ground state's, at their own cutoff. VASP gives Hartree–Fock and the RPA. Our own scripts choose the supercells, extrapolate in the basis and the k-mesh, and add the parts."}, "notes": ["Its times may leave out other runs that it had begun."], "structure": {"cell": {"a": 6.14}, "sites": [["Pb", "4a", 0, 0, 0], ["Se", "4b", 0.5, 0.5, 0.5]], "relaxed_in": "r²SCAN+rVV10", "starting_structure": "a measured one from the Crystallography Open Database"}, "notes_on_the_results": {"notes": ["Starting from PBEsol's orbitals, Hartree–Fock gives it a gap of only 0.8 eV on one k-mesh, and this set-up takes the RPA on its orbitals only from a gap of 2 eV."]}, "run_times": {"this_calculation": ["Our DFT code, PBEsol ground state (2 atoms, 4×4×4 k-mesh): 1 s on 4 vCPUs (Intel Xeon).", "Our DFT code, r²SCAN+rVV10 relaxation in a fixed cell, 3 runs (2 atoms, 9×9×9 k-mesh, 1 step): 3 to 4 s each on 4 vCPUs (Intel Xeon), summing to 10 s."]}}